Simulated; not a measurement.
{"material": "amorphous SiO₂/largely crystalline HfO₂ with an oxide layer of 50% Ga and 50% Sc", "family": "dipole layers between amorphous silica and largely crystalline hafnia", "design": {"dopant": "Ga", "codopant": "Sc", "share": 50}, "added_cations_1e14_per_cm2": {"Ga": 3.63, "Sc": 3.63}, "method": "Learned potentials made this structure. NEP89 quenched the two films, and PET-MAD relaxed them, and then, with every mass set to 25 u, melted the middle of the stack at 5000 K, held it at 3200 K for 4.5 ps, cooled it to 1400 K in 9 ps and then to 100 K, and relaxed it. r²SCAN at 500 eV (PAW, Γ point, dipole correction) then relaxed it for up to 12 steps, towards 0.12 eV/Å. Atoms tagged 0 stayed where the potentials put them, and those tagged 2 moved as one body. The undoped stacks' and crystalline oxides' values were calculated beforehand in the DFT code, with the same PAW files. A threshold shift is the vacuum step of a blank, which is the same stack with a layer of HfO₂, less this stack's.", "check_against_measurements": "This method missed its check: for six elements, differences between mean shifts were 0.32 V off, where 0.25 was allowed and predicting no change gives 0.44. That supports a large change's direction, and not its size. The other quantities are unchecked. No measured shift was compared for Ga. Measured with Sc alone, in other stacks: −0.05 V for a whole film of its oxide, with fixed charge taken out (Adachi et al., ECS Transactions 11(4), 157, 2007).", "limits": "There is no silicon channel, gate metal or fixed charge, and the layer was put at the interface by hand. The potentials have no explicit long-range electrostatics. PET-MAD's energies favour large dipoles more than r²SCAN's do, so it probably exaggerates differences between layers. The slab's free faces can set its gap. The melt's height is fixed by an assumed volume for each oxide, which the added thickness mostly repeats.", "note": "This is one small glass. Its step scatters from glass to glass by 0.6 to 1.2 V, depending on the layer, so only the mean of many is a prediction. A state's shares are as the DFT code divides it among the atoms, and another division would give other shares.", "zero_of_the_shifts": "The blank only adds HfO₂ to HfO₂, which should shift nothing, yet its vacuum step lies 0.26 ± 0.05 V from that of the stack with no layer, for an unknown cause. So the zero of these shifts is unsure by about that much, and those from the blank were mostly more negative than the measured ones. This layer's mean shift is negative from the blank and positive from the stack with no layer, so the calculation doesn't show which way it moves a threshold.", "threshold_shift_of_all_cells_V": {"mean": -0.052, "standard_error": 0.061, "cells": 126, "mean_from_the_stack_with_no_layer": 0.207}, "r2SCAN": {"vacuum_step_hafnia_less_silica_eV": -1.247, "slab_gap_eV": 4.228, "highest_filled_state_shares": {"O": 0.95, "Si": 0.0, "Hf": 0.05, "Sc": 0.0, "Ga": 0.0}, "lowest_empty_state_shares": {"O": 0.47, "Si": 0.03, "Hf": 0.15, "Sc": 0.18, "Ga": 0.16}, "threshold_shift_V": 0.145, "largest_force_left_eV_per_angstrom": 0.099, "dopants": {"Ga": {"effective_coordination_number": 4.07, "oxygen_bond_angstrom": 1.893, "share_of_its_oxygens_on_Si": 0.28, "share_of_its_oxygens_on_Hf": 0.72}, "Sc": {"effective_coordination_number": 4.36, "oxygen_bond_angstrom": 2.078, "share_of_its_oxygens_on_Si": 0.5, "share_of_its_oxygens_on_Hf": 0.56}}, "Si_O_Si_bridges": 42, "oxygens_on_one_Si": 12, "O_O_bonds": 0}, "structure_from_the_learned_potentials": {"cell_angstrom": [10.5, 10.5, 28.0], "elements": "O Si O Si O O Si Si O Si O Si O O O O Si O O O O Si Si O O O Si O O O O O Si O O O O Si O O O O Si O O Si Si Si O O O Si O O Si O O O O O O Si Si O O O O O Si Si Si Si O O O O O Hf O Hf O Hf O O O O Hf O O O Hf O O O Hf Hf O O O O O Hf O O O Hf O O O O O Hf Hf Hf Hf Hf Hf O O Hf O O O O Hf Hf O Hf O O Hf O Hf O O O O Hf Hf Hf O O O O O O O Sc Ga O O O O Ga O O O Sc Ga Sc O O Ga Sc", "tags": "11000111100000111010100001100110101010001001010000001100100111111111110012121112111122121221121111122122122212211212212221221212222211112212121111111111111111111111", "positions_angstrom": [[5.05, 9.043, 11.545], [6.656, 1.153, 10.422], [5.775, 4.204, 5.39], [0.482, 7.724, 6.033], [7.397, 4.171, 7.4], [2.929, 3.81, 9.869], [4.184, 10.423, 11.592], [4.309, 7.596, 11.574], [4.074, 4.989, 14.361], [7.151, 4.893, 5.953], [1.87, 5.605, 8.268], [2.647, 4.184, 8.279], [4.549, 8.046, 6.291], [10.038, 4.964, 7.264], [6.788, 2.457, 9.451], [7.501, 5.309, 10.162], [6.447, 6.489, 9.707], [0.224, 9.252, 5.489], [7.51, 7.739, 9.646], [6.677, 8.81, 7.404], [5.21, 1.106, 11.158], [1.114, 0.074, 5.941], [10.056, 5.0, 5.633], [2.691, 8.866, 8.194], [0.391, 0.531, 7.309], [2.065, 5.04, 12.125], [3.035, 3.9, 11.507], [0.072, 7.45, 7.608], [1.223, 1.496, 5.16], [10.061, 5.868, 9.686], [7.895, 1.38, 11.462], [8.544, 4.627, 5.129], [2.322, 8.813, 9.798], [0.797, 4.043, 5.153], [0.428, 3.301, 13.839], [3.434, 2.932, 5.444], [6.854, 10.294, 9.575], [5.918, 7.465, 6.922], [4.088, 4.281, 7.543], [10.306, 6.548, 5.151], [6.587, 4.864, 13.941], [8.363, 1.619, 7.494], [0.286, 5.98, 8.289], [9.337, 3.556, 10.874], [2.669, 10.062, 5.994], [7.614, 5.056, 15.188], [9.507, 0.617, 8.117], [7.537, 9.067, 8.749], [5.611, 6.534, 8.214], [2.092, 7.518, 5.981], [8.942, 9.605, 8.222], [4.738, 3.371, 6.347], [5.531, 0.284, 15.413], [9.785, 1.255, 9.574], [7.131, 2.637, 7.884], [1.788, 3.089, 7.406], [9.576, 5.956, 12.032], [5.706, 2.26, 7.117], [6.842, 6.506, 5.985], [5.366, 2.625, 14.358], [2.92, 10.169, 10.551], [9.353, 1.927, 10.97], [5.157, 4.073, 13.633], [5.418, 6.556, 10.975], [4.588, 3.968, 12.086], [3.13, 7.564, 10.459], [3.593, 7.52, 13.064], [0.767, 8.606, 10.239], [1.128, 2.086, 12.958], [9.033, 5.134, 10.717], [1.808, 2.898, 5.769], [3.081, 8.616, 6.629], [0.29, 4.942, 17.196], [2.072, 8.942, 22.867], [2.341, 5.197, 19.178], [5.572, 8.94, 22.863], [7.039, 8.518, 18.084], [8.972, 9.268, 17.23], [9.035, 10.436, 19.155], [3.823, 2.542, 22.429], [8.278, 3.617, 15.597], [3.717, 1.441, 18.727], [8.768, 6.108, 14.75], [1.561, 6.118, 15.245], [3.825, 4.012, 21.038], [7.325, 4.011, 21.047], [5.778, 9.148, 16.562], [2.081, 6.499, 22.812], [4.152, 8.546, 17.878], [0.322, 4.015, 21.051], [7.322, 2.538, 22.434], [2.127, 0.003, 19.186], [5.546, 0.534, 19.115], [9.072, 6.498, 22.819], [3.549, 6.681, 18.709], [0.31, 1.252, 18.685], [3.42, 0.552, 16.934], [8.801, 8.633, 12.399], [2.696, 2.906, 15.758], [2.076, 3.691, 22.859], [7.327, 1.286, 20.848], [3.585, 6.708, 15.073], [3.831, 6.54, 20.853], [0.315, 1.289, 20.853], [8.738, 5.128, 19.132], [5.575, 5.129, 21.335], [0.32, 9.26, 21.053], [7.326, 6.538, 20.857], [7.616, 0.46, 17.026], [3.821, 9.26, 21.047], [9.071, 3.689, 22.867], [9.081, 3.862, 17.587], [2.246, 4.007, 17.299], [3.824, 7.791, 22.44], [2.267, 9.395, 17.313], [0.322, 7.794, 22.447], [9.073, 5.13, 21.343], [1.904, 2.529, 18.68], [5.574, 1.246, 22.799], [7.323, 7.79, 22.443], [3.822, 1.285, 20.847], [0.006, 1.463, 11.989], [7.325, 9.258, 21.049], [5.574, 6.496, 22.813], [9.018, 8.044, 14.26], [0.321, 2.542, 22.437], [10.473, 2.396, 16.884], [5.574, 10.374, 21.33], [0.325, 6.541, 20.861], [9.071, 8.941, 22.871], [2.071, 10.377, 21.336], [5.57, 3.688, 22.86], [7.53, 6.666, 18.7], [7.75, 8.846, 15.559], [1.356, 0.943, 14.158], [4.252, 3.222, 18.001], [2.071, 1.25, 22.804], [9.071, 10.378, 21.337], [7.402, 1.354, 18.783], [2.076, 5.131, 21.337], [10.305, 8.306, 15.802], [9.069, 1.247, 22.81], [2.67, 8.787, 15.394], [5.6, 5.696, 19.048], [2.46, 2.485, 12.153], [9.18, 2.479, 19.017], [9.303, 7.377, 17.913], [2.117, 9.185, 13.617], [5.594, 4.408, 17.657], [3.817, 5.593, 16.988], [1.791, 7.5, 17.872], [0.643, 7.76, 13.205], [5.277, 7.628, 15.502], [10.209, 7.856, 11.544], [6.961, 3.089, 17.832], [7.014, 5.512, 16.733], [3.568, 0.085, 13.094], [3.763, 1.378, 14.995], [0.406, 6.764, 16.806], [0.735, 5.472, 13.467], [0.358, 10.257, 17.291], [8.884, 1.02, 14.669], [10.37, 1.908, 15.136], [7.151, 1.549, 15.301]]}, "structure_after_r2SCAN": {"cell_angstrom": [10.5, 10.5, 28.0], "elements": "O Si O Si O O Si Si O Si O Si O O O O Si O O O O Si Si O O O Si O O O O O Si O O O O Si O O O O Si O O Si Si Si O O O Si O O Si O O O O O O Si Si O O O O O Si Si Si Si O O O O O Hf O Hf O Hf O O O O Hf O O O Hf O O O Hf Hf O O O O O Hf O O O Hf O O O O O Hf Hf Hf Hf Hf Hf O O Hf O O O O Hf Hf O Hf O O Hf O Hf O O O O Hf Hf Hf O O O O O O O Sc Ga O O O O Ga O O O Sc Ga Sc O O Ga Sc", "tags": "11000111100000111010100001100110101010001001010000001100100111111111110012121112111122121221121111122122122212211212212221221212222211112212121111111111111111111111", "positions_angstrom": [[5.092, 9.009, 11.418], [6.685, 1.154, 10.413], [5.775, 4.204, 5.39], [0.482, 7.724, 6.033], [7.397, 4.171, 7.4], [2.906, 3.729, 9.821], [4.228, 10.381, 11.523], [4.336, 7.569, 11.466], [4.251, 5.002, 14.138], [7.151, 4.893, 5.953], [1.87, 5.605, 8.268], [2.647, 4.184, 8.279], [4.549, 8.046, 6.291], [10.038, 4.964, 7.264], [6.8, 2.461, 9.45], [7.513, 5.27, 10.091], [6.471, 6.466, 9.671], [0.224, 9.252, 5.489], [7.527, 7.719, 9.616], [6.677, 8.81, 7.404], [5.233, 1.091, 11.128], [1.114, 0.074, 5.941], [10.056, 5.0, 5.633], [2.691, 8.866, 8.194], [0.391, 0.531, 7.309], [2.099, 4.98, 12.038], [3.084, 3.856, 11.438], [0.072, 7.45, 7.608], [1.223, 1.496, 5.16], [10.068, 5.893, 9.694], [7.925, 1.38, 11.454], [8.544, 4.627, 5.129], [2.335, 8.788, 9.768], [0.797, 4.043, 5.153], [0.456, 3.228, 13.701], [3.434, 2.932, 5.444], [6.867, 10.298, 9.565], [5.918, 7.465, 6.922], [4.088, 4.281, 7.543], [10.306, 6.548, 5.151], [6.747, 4.806, 13.615], [8.363, 1.619, 7.494], [0.286, 5.98, 8.289], [9.358, 3.536, 10.818], [2.669, 10.062, 5.994], [7.722, 4.942, 14.908], [9.507, 0.617, 8.117], [7.537, 9.067, 8.749], [5.611, 6.534, 8.214], [2.092, 7.518, 5.981], [8.942, 9.605, 8.222], [4.738, 3.371, 6.347], [5.599, 0.233, 15.132], [9.794, 1.258, 9.546], [7.131, 2.637, 7.884], [1.788, 3.089, 7.406], [9.516, 5.911, 12.004], [5.706, 2.26, 7.117], [6.842, 6.506, 5.985], [5.472, 2.605, 14.126], [2.924, 10.13, 10.542], [9.381, 1.915, 10.942], [5.282, 4.051, 13.399], [5.454, 6.516, 10.938], [4.67, 3.935, 11.875], [3.165, 7.524, 10.354], [3.591, 7.499, 12.913], [0.784, 8.59, 10.148], [1.21, 2.037, 12.852], [9.021, 5.103, 10.683], [1.808, 2.898, 5.769], [3.081, 8.616, 6.629], [0.302, 4.851, 16.918], [2.112, 8.866, 22.541], [2.38, 5.12, 18.861], [5.612, 8.864, 22.537], [7.088, 8.445, 17.821], [9.014, 9.193, 16.933], [9.077, 10.358, 18.836], [3.863, 2.467, 22.103], [8.331, 3.478, 15.295], [3.75, 1.372, 18.411], [8.919, 5.982, 14.583], [1.632, 6.008, 15.061], [3.865, 3.936, 20.712], [7.364, 3.935, 20.721], [5.81, 9.136, 16.354], [2.121, 6.423, 22.486], [4.176, 8.471, 17.634], [0.362, 3.939, 20.725], [7.362, 2.462, 22.108], [2.158, -0.062, 18.879], [5.583, 0.444, 18.775], [9.112, 6.422, 22.493], [3.6, 6.604, 18.422], [0.342, 1.186, 18.379], [3.485, 0.441, 16.638], [8.821, 8.62, 12.177], [2.763, 2.859, 15.456], [2.116, 3.615, 22.533], [7.366, 1.21, 20.522], [3.638, 6.681, 14.862], [3.871, 6.464, 20.527], [0.355, 1.213, 20.527], [8.774, 5.059, 18.832], [5.615, 5.054, 21.009], [0.36, 9.185, 20.728], [7.365, 6.463, 20.531], [7.648, 0.364, 16.723], [3.861, 9.184, 20.721], [9.11, 3.614, 22.541], [9.099, 3.779, 17.31], [2.281, 3.962, 16.984], [3.864, 7.716, 22.114], [2.292, 9.313, 17.054], [0.362, 7.718, 22.121], [9.112, 5.054, 21.017], [1.944, 2.45, 18.332], [5.614, 1.17, 22.473], [7.362, 7.715, 22.117], [3.861, 1.21, 20.522], [0.104, 1.439, 11.857], [7.364, 9.182, 20.723], [5.614, 6.42, 22.487], [9.025, 7.945, 14.015], [0.361, 2.466, 22.111], [10.476, 2.31, 16.618], [5.613, 10.298, 21.004], [0.364, 6.465, 20.536], [9.11, 8.866, 22.545], [2.111, 10.302, 21.01], [5.61, 3.612, 22.534], [7.564, 6.586, 18.393], [7.769, 8.744, 15.296], [1.38, 0.839, 13.995], [4.302, 3.128, 17.68], [2.111, 1.174, 22.478], [9.111, 10.302, 21.011], [7.437, 1.274, 18.467], [2.115, 5.055, 21.011], [10.342, 8.236, 15.516], [9.108, 1.172, 22.484], [2.666, 8.686, 15.158], [5.648, 5.598, 18.741], [2.584, 2.433, 12.126], [9.201, 2.405, 18.736], [9.342, 7.3, 17.62], [2.061, 9.165, 13.437], [5.626, 4.327, 17.334], [3.889, 5.512, 16.716], [1.826, 7.422, 17.599], [0.668, 7.679, 13.007], [5.314, 7.606, 15.312], [10.213, 7.792, 11.375], [6.985, 3.002, 17.526], [7.092, 5.399, 16.428], [3.618, 0.017, 13.014], [3.853, 1.337, 14.748], [0.421, 6.683, 16.564], [0.724, 5.396, 13.352], [0.397, 10.193, 16.983], [8.928, 0.841, 14.384], [10.347, 1.773, 14.908], [7.203, 1.457, 14.988]]}, "run_times": ["melt and quench of 2 cells with the learned potential PET-MAD, 64 runs (164 atoms): 2,582 to 6,351 s each on 4 vCPUs (AMD EPYC, Intel Xeon).", "r²SCAN relaxation, 127 runs (164 atoms): 113 to 1,102 s each on 16 vCPUs (AMD EPYC, Intel Xeon).", "HSE06 single point, 4 runs (164 atoms): 692 to 893 s each on 16 vCPUs (AMD EPYC, Intel Xeon)."]}